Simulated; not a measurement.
{"formula": "Na2InGaF6", "space_group": "R3", "property": "band gap", "method": {"name": "HSE06, without phonons or spin–orbit coupling, but for the values that name the coupling", "program": "dft"}, "notes": ["HSE06's band edges were sought on its k-mesh, at points where the ground state's bands lie at or near their edges, and where its own levels pointed to a narrower gap. So a place that symmetry doesn't fix is usually taken from those bands, and is only rough.", "Coordinates of k are in the reciprocal axes of the conventional cell."], "values": {"band_gap_eV": 4.41, "gap_type": "indirect", "valence_top_at": "near k = (0.69, −0.44, 0.53)", "conduction_bottom_at": "zone-boundary point k = (0, 0, 1.5)", "least_direct_gap_eV": 4.72, "least_direct_gap_at": "zone-boundary point k = (0, 0, 1.5)", "band_gap_with_spin_orbit_eV": 4.4}, "structure": {"cell": {"a": 5.675, "c": 15.965}, "sites": [["Na", "3a", 0, 0, 0], ["Na", "3a", 0, 0, 0.4702], ["In", "3a", 0, 0, 0.2105], ["Ga", "3a", 0, 0, 0.6693], ["F", "9b", 0.0522, 0.7648, 0.5932], ["F", "9b", 0.0647, 0.3684, 0.3958]], "relaxed_in": "r²SCAN", "starting_structure": "a calculated one from the Alexandria database"}, "ground_state": {"method": "r²SCAN", "program": "dft", "energy_above_hull_meV_per_atom": 60, "band_gap_eV": 3.72, "magnetic_order": "none"}, "notes_on_the_results": {"notes": ["The gap with spin–orbit coupling is HSE06's, less the 0.01 eV that the coupling takes from the gap in r²SCAN on this structure."], "on_the_method": {"known_error": "In our tests on ten ionic halides to which it gave 4 to 6 eV, HSE06 was 1.1 to 2.6 eV narrower than the measured band gap."}}, "run_times": {"this_property": ["HSE06 single point with band energies (10 atoms, 50 k-points, bands at 3 k-points): 10 s on 16 vCPUs (AMD EPYC).", "r²SCAN+SOC single point with band energies (10 atoms, 4×4×4 k-mesh, with a search for the band edges over many further k-points): 18 s on 16 vCPUs (Intel Xeon).", "Together these used 7.5 vCPU-minutes.", "Of these, the runs added for a study of the band edges with spin–orbit coupling (methods run: r²SCAN+SOC) used 4.8 vCPU-minutes.", "A calculation may also rest on runs that weren't added for it."]}}